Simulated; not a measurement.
{"formula": "Cu2ZnSiS4", "space_group": "Pmn2_1", "property": "quasiparticle band gap", "method": {"name": "G₀W₀ from r²SCAN with the DFT code's correction for the incomplete basis, without phonons or spin–orbit coupling, but for the values that name the coupling", "program": "The DFT code, with the basis correction from", "known_error": "In our tests on 40 compounds of Cu, G₀W₀ from r²SCAN with the basis correction and the self-energy's diagonal alone missed 26 measured band gaps by 0.3 eV on average (by 14% in the median) and by 0.8 at worst, and was too wide in 6 and too narrow in 20. It lay from 0.19 eV below to 0.78 eV above the 14 measured optical gaps, which excitons can lower, and differed from them by 7% in the median. Spin–orbit coupling was included in those tests."}, "notes": ["For the gap with spin–orbit coupling, each band edge is moved as the coupling moves it in r²SCAN.", "Excitons absorb light below this gap: by some tens of meV in a covalent semiconductor, by up to several tenths of an eV in an oxide, and by 1 to 4 eV where molecular ions or separate groups, such as NO₂⁻ or VO₄³⁻, hold them."], "values": {"band_gap_eV": 2.76, "gap_type": "direct", "valence_top_at": "Γ", "conduction_bottom_at": "Γ", "least_direct_gap_eV": 2.76, "numerical_error_eV": 0.25, "quasiparticle_weight_at_valence_top": 0.73, "quasiparticle_weight_at_conduction_bottom": 0.79, "gap_between_the_same_states_in_r²SCAN_eV": 1.79, "gap_between_the_same_states_with_bare_exchange_eV": 11.2, "band_gap_with_spin_orbit_eV": 2.76, "least_direct_gap_with_spin_orbit_eV": 2.76}, "measured": ["The measured band gap is 2.97 eV, an indirect gap, at room temperature, by optical absorption and surface photovoltage, on a single crystal, taken here to be of the form with space group Pmn2_1 (Levcenco et al., Journal of Applied Physics, 2010).", "The measured least direct gap is about 3.32 eV, the energy of the exciton, at room temperature, by piezoreflectance and surface photovoltage, on a single crystal (Levcenco et al., Journal of Applied Physics, 2010).", "A measured gap includes the effects of vibrations and of spin–orbit coupling, which usually narrow it, and an optical one is lower again by the exciton's binding. Where the gap is indirect, a value that isn't said to be direct or indirect may be the lowest direct gap.", "Measured: band gap 3.04 eV (orthorhombic, wurtzite-derived).", "Measured: band gap 2.99 eV (wurtz-stannite, indirect, E perpendicular to c, extrapolated to 0 K).", "Measured: smallest direct gap 3.32 eV (wurtz-stannite, 300 K).", "Measured: smallest direct gap 3.39 eV (wurtz-stannite, single crystal, E perpendicular to c, extrapolated to 0 K, piezoreflectance)."], "structure": {"cell": {"a": 7.311, "b": 6.41, "c": 6.116}, "sites": [["Cu", "4b", 0.248, 0.1717, 0], ["Zn", "2a", 0, 0.3483, 0.4908], ["Si", "2a", 0, 0.6702, 0.9897], ["S", "2a", 0, 0.3553, 0.8738], ["S", "2a", 0, 0.6804, 0.3405], ["S", "4b", 0.2371, 0.8341, 0.8712]], "relaxed_in": "r²SCAN", "starting_structure": "a measured one from the Crystallography Open Database"}, "ground_state": {"method": "r²SCAN", "program": "dft", "energy_above_hull_meV_per_atom": 0, "band_gap_eV": 1.79, "magnetic_order": "none"}, "notes_on_the_results": {"notes": ["On 16 k-points, with the screening and the empty bands cut off at 100 eV, G₀W₀'s gap is an unconverged 2.30 eV between the final edge states. Extrapolating the mesh, from 8 and 16 points, changes that by +0.03 eV. The DFT code's own correction for the incomplete basis, taken from two further runs on that finer mesh, one without it and one with it and with the program's own choice of bands and screening cutoff, changes it by +0.44 eV. The numerical error is about ±0.25 eV, mostly from the basis. The basis's share of that error isn't measured for this crystal, but is taken as 40% of the correction, and at least 0.25 eV.", "The compact d levels of Cu and Zn converge very slowly with the basis in GW, so where they form a band edge, the gap rests on the DFT code's correction for that basis, and may be off by a few tenths of an eV. Its accuracy isn't established for Zn, where the error may be larger.", "Spin–orbit coupling changes r²SCAN's gap by under 0.02 eV.", "As is usual, this G₀W₀ takes only the self-energy's diagonal, and linearises the quasiparticle equation. The weights Z are from the runs without the basis correction.", "The DFT code gives the quasiparticle levels and their correction for the basis, and our own scripts extrapolate them in k-points and interpolate them onto a denser mesh of k-points."]}, "run_times": {"this_property": ["G₀W₀@r²SCAN quasiparticle energies with their ground state, 2 runs (16 atoms, 729 bands, 100 eV screening cutoff): 48 s (8 k-points) and 1.9 min (16 k-points) on 4 vCPUs (AMD EPYC).", "r²SCAN single point with band energies (16 atoms, 36 k-points, bands at 2 k-points): 15 s on 4 vCPUs (AMD EPYC).", "G₀W₀@r²SCAN quasiparticle energies without the basis correction, with their ground state (16 atoms, 16 k-points, 729 bands, 100 eV screening cutoff): 60 s on 4 vCPUs (Intel Xeon).", "G₀W₀@r²SCAN quasiparticle energies with the basis correction, with their ground state (16 atoms, 16 k-points, 454 bands, 101 eV screening cutoff): 66 s on 4 vCPUs (Intel Xeon).", "r²SCAN+SOC single point with band energies (16 atoms, 36 k-points, with a search for the band edges over many further k-points): 55 s on 16 vCPUs (Intel Xeon).", "Together these used 35 vCPU-minutes."]}}